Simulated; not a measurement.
{"formula": "NiV2Se4", "space_group": "P-3m1", "property": "Bader charges", "method": {"name": "r²SCAN+rVV10, with Bader's analysis of the density", "program": "our DFT code", "known_error": "In our tests on over 100 crystals, our DFT code's and VASP's mean charges of an element differed by 0.01 e in the median, and by about 0.3 e at most, in perchlorates, where our DFT code's match a calculation with all the electrons."}, "notes": ["Sites are numbered by element in the order of the structure's list, and are given only where an element's atoms differ by 0.05 e or more.", "A Bader charge is not an oxidation state: in a salt it's usually smaller, and in an alloy it also counts how the atoms share the space.", "Our own script averages the atoms' charges, and gives any maximum of the density on a bond between two like atoms of a non-metal or metalloid to those atoms.", "The remaining notes are on the crystal's structure and ground state.", "r²SCAN's large moments can open a gap in a chalcogenide or pnictide of Fe, Co or Ni that is really a metal, as FeSe is, though a real gap may also be over twice as wide.", "r²SCAN+rVV10 can choose the wrong magnetic order, or give one to a crystal that really has none."], "caution": "The crystal's structure or ground state is in some doubt; see the notes after the results.", "structure": {"cell": {"a": 3.619, "c": 11.705}, "sites": [["Ni", "1a", 0, 0, 0], ["V", "2c", 0, 0, 0.256], ["Se", "2d", "1/3", "2/3", 0.1173], ["Se", "2d", "1/3", "2/3", 0.6291]], "relaxed_in": "r²SCAN+rVV10", "starting_structure": "a calculated one from the Materials Project"}, "values": {"mean_charges_e": {"Ni": 0.6, "V": 1.39, "Se": -0.84}, "charges_of_unlike_sites_e": {"Se1": -0.89, "Se2": -0.8}, "mean_basin_volumes_Å3": {"Ni": 10.8, "V": 10.5, "Se": 25.2}}, "ground_state": {"method": "r²SCAN+rVV10", "program": "our DFT code", "energy_above_hull_meV_per_atom": 69, "magnetic_order": "antiferromagnetic", "kind_of_order_is_decided_in_this_method": false}, "notes_on_the_results": {"notes": ["The remaining notes are on the crystal's structure and ground state.", "The crystal's relaxation began in space group C2/m with 7 atoms in the primitive cell, and ended within 0.03 Å of the higher symmetry of space group P-3m1.", "Another structure of this formula, a measured one (COD 4344328) in space group C2/m, lies 51 meV per atom below the crystal.", "The magnetic order is undecided, since the lowest states are too close to rank with confidence."]}, "run_times": {"this_property": ["Our DFT code, r²SCAN+rVV10 single point with Bader charges (14 atoms, 144 k-points, spin-polarised): 2.8 min on 16 vCPUs (AMD EPYC)."]}}